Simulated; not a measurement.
{"formula": "Tl2SeCl6", "space_group": "Fm-3m", "property": "band gap", "method": {"name": "HSE06, without phonons or spin–orbit coupling, but for the values that name the coupling", "program": "dft", "known_error": "In our tests on 150 semiconductors to which it gave 1 to 4 eV, HSE06 missed the measured gap by 0.3 eV on average, and was up to about 1 eV too narrow in ionic ones."}, "notes": ["HSE06's band edges were sought on its k-mesh, at points where the ground state's bands lie at or near their edges, and where its own levels pointed to a narrower gap. So a place that symmetry doesn't fix is usually taken from those bands, and is only rough.", "The change that spin–orbit coupling makes to the gap is from HSE06 made self-consistent with it.", "In our tests on five halides of Tl or Pb, HSE06's gap with the coupling was 0.4 to 1.0 eV narrower than the measured one.", "Coordinates of k are in the reciprocal axes of the conventional cell."], "structure": {"cell": {"a": 9.779}, "sites": [["Tl", "8c", 0.25, 0.25, 0.25], ["Se", "4a", 0, 0, 0], ["Cl", "24e", 0.2462, 0, 0]], "relaxed_in": "r²SCAN+rVV10", "starting_structure": "a calculated one from the Alexandria database"}, "values": {"band_gap_eV": 3.05, "gap_type": "indirect", "valence_top_at": "near k = (0.8, 0.09, 0.02)", "conduction_bottom_at": "L", "least_direct_gap_eV": 3.28, "least_direct_gap_at": "L", "band_gap_with_spin_orbit_eV": 3.03, "least_direct_gap_with_spin_orbit_eV": 3.26}, "ground_state": {"method": "r²SCAN+rVV10", "program": "dft", "energy_above_hull_meV_per_atom": 0, "band_gap_eV": 2.47, "band_gap_with_spin_orbit_eV": 2.45, "magnetic_order": "none"}, "run_times": {"this_property": ["HSE06 single point with band energies, 2 runs (9 atoms): 7 s (4×4×4 k-mesh, bands at 1 k-point) and 11 s (16 k-points, bands at 2 k-points) on 16 vCPUs.", "HSE06+SOC single point with band energies (9 atoms, 16 k-points, bands at 2 k-points): 42 s on 16 vCPUs (Intel Xeon).", "Together these used 16 vCPU-minutes."]}}